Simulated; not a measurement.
{"formula": "Ag2ZnAl", "space_group": "Pmm2", "property": "plasma frequency and Fermi velocity", "method": {"name": "r²SCAN", "program": "The DFT code and BoltzTraP2 26.3.1", "known_error": "In our tests on 28 metals, its plasma frequencies missed the measured ones by 13% in the median and were mostly too high, most of all in the magnets Fe and FeSn, at 1.7 and 2.6 times the measured."}, "notes": ["BoltzTraP2 interpolated the bands from 504 irreducible k-points. The sums over the Fermi surface are at 300 K, without spin–orbit coupling. The plasma frequency is Drude's, unscreened. All electrons are taken to have one mean free path λ, which isn't calculated. Correlations that make electrons heavier are left out."], "caution": "The crystal's structure or ground state is in some doubt; see the notes after the results.", "structure": {"cell": {"a": 3.104, "b": 3.677, "c": 5.623}, "sites": [["Ag", "1a", 0, 0, 0], ["Ag", "1d", 0.5, 0.5, 0.2831], ["Zn", "1a", 0, 0, 0.5097], ["Al", "1d", 0.5, 0.5, 0.7694]], "relaxed_in": "r²SCAN", "starting_structure": "a calculated one from the Alexandria database"}, "values": {"plasma_frequency_eV": 7.69, "rms_fermi_velocity_1e5_m_per_s": 11.8, "resistivity_times_mean_free_path_1e-16_ohm_m2": 10.2, "lowest_plasma_frequency_eV": 7.19, "highest_plasma_frequency_eV": 8.34, "resistivity_times_mean_free_path_along_best_axis_1e-16_ohm_m2": 8.87, "resistivity_times_mean_free_path_along_worst_axis_1e-16_ohm_m2": 11.5}, "ground_state": {"method": "r²SCAN", "program": "dft", "energy_above_hull_meV_per_atom": 27, "magnetic_order": "none"}, "notes_on_the_results": {"notes": ["The plasma frequency is 8.34 eV along b, 7.49 along a and 7.19 along c, with a root mean square of 7.69. On their own k-mesh, these sums have 0.26 states per eV and atom at the Fermi level.", "The resistivity times λ is 8.87 × 10⁻¹⁶ Ω m² along b, 10.5 along a and 11.5 along c, with a harmonic mean of 10.2.", "The remaining notes are on the crystal's structure and ground state.", "Learned potentials relaxed some other structures of this formula and put them higher, and DFT didn't calculate them, so one may still be lower."]}, "run_times": {"this_property": ["r²SCAN single point with band energies, 3 runs (4 atoms, 700 k-points): from 14 s (bands at 195 k-points) to 21 s (bands at 504 k-points) on 4 vCPUs (AMD EPYC), summing to 51 s.", "BoltzTraP2, band interpolation and Boltzmann transport, 2 runs (4 atoms, 4 bands): 9 s (195 irreducible k-points) and 9 s (504 irreducible k-points) on 4 vCPUs (AMD EPYC).", "Together these used 4.6 vCPU-minutes."]}}